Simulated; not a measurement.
{"formula": "K2AmTeO6", "space_group": "Fm-3m", "property": "relaxed structure and formation energy", "method": {"name": "r²SCAN", "program": "dft", "known_error": "On compounds of Pa to Cm in our tests, with or without rVV10, it missed over 50 measured formation enthalpies by 0.07 to 0.08 eV per atom and 147 volumes by 2.2% on average."}, "notes": ["DFT took every step of the relaxation. No distortion of lower symmetry was looked for, except any that an order of spins or orbitals brings, so the crystal may be unstable against one.", "In our tests the cohesive energies of Th to Cm missed by up to 1 eV per atom.", "The density takes Am's mass number as 243.", "A partly filled 5f shell has several states in r²SCAN, and a calculation can end in one that is up to 0.1 eV per atom above the lowest, with another gap and another ranking of the magnetic orders. In our tests against measurement, r²SCAN bound trivalent americium too weakly, by about 0.8 eV for each Am atom, and tetravalent by 0.4. So it can make americium divalent where it really isn't.", "The moments on americium are the spins alone, without the orbital moment, which opposes the spin and is usually as large or larger. The real moments on americium, and their order, may be quite different, or they may vanish.", "Americium has no stable isotope, so this crystal is radioactive.", "The calculation leaves out spin–orbit coupling, which may narrow its gap.", "r²SCAN can choose the wrong magnetic order, or give one to a crystal that really has none."], "values": {"formation_energy_eV_per_atom": -2.027, "cohesive_energy_eV_per_atom": 4.36, "band_gap_eV": 0.49, "gap_is_direct": false, "least_direct_gap_eV": 0.63, "density_g_per_cm3": 6.38, "volume_Å3_per_atom": 14.19, "magnetic_order": "ferromagnetic", "kind_of_order_is_decided_in_this_method": true, "net_moment_μB_per_formula_unit": 5.0, "dimensions_of_bonding": 3, "is_polar": false, "nearest_neighbours_Å": {"Te–O": 1.93, "Am–O": 2.21, "K–O": 2.93}, "neighbours": {"K": "12 O at 2.93 Å [KO₁₂ cuboctahedron]", "Am": "6 O at 2.21 Å [AmO₆ octahedron]", "Te": "6 O at 1.93 Å [TeO₆ octahedron]", "O": "1 Te at 1.93 Å, 1 Am at 2.21 Å and 4 K at 2.93 Å"}, "shortest_distances_of_other_pairs_Å": {"K–Am": 3.58}}, "structure": {"cell": {"a": 8.279}, "sites": [["K", "8c", 0.25, 0.25, 0.25], ["Am", "4a", 0, 0, 0], ["Te", "4b", 0.5, 0.5, 0.5], ["O", "24e", 0.2666, 0, 0]], "relaxed_in": "r²SCAN", "before_relaxation": {"source": "a guess, made by putting other elements into another crystal's structure, with its cell estimated from like compounds, by learned potentials and a fit to DFT's volumes", "space_group": "Fm-3m", "cell": {"a": 8.408}, "sites": [["K", "8c", 0.25, 0.25, 0.25], ["Am", "4a", 0, 0, 0], ["Te", "4b", 0.5, 0.5, 0.5], ["O", "24e", 0.268, 0, 0]]}}, "notes_on_the_results": {"notes": ["Through its 6 O, Am shares corners with 6 Te. Through its 6 O, Te shares corners with 6 Am. That count leaves out K.", "The formation energy is relative to bcc K, distorted double hcp Am (antiferromagnetic in r²SCAN, unlike the real metal), trigonal Te and O₂ molecules.", "No energy above the hull was calculated in this method.", "An order of the f orbitals strains the crystal by up to 0.7% and shifts atoms by up to 0.02 Å, which is averaged out in the structure that is given. Before that averaging, Am has 6 O (4 at 2.19 and 2 at 2.24 Å).", "The band gap is indirect, from L to a point near k = (0.58, 0.56, 0). Both edges of the gap belong to the majority spin. The least direct gap within one spin lies at a point near k = (0.53, 0.53, 0). r²SCAN puts the filled 5f levels of americium too high and the empty ones too low, so the real gap may be much wider than r²SCAN's, as it was by 1.5 to 2 eV in our tests of three dioxides. Here k is in the reciprocal axes of the conventional cell.", "The f electrons can settle in several states here, and a plain start needn't reach the lowest. So after a first relaxation and search of the magnetic orders, the DFT code searched for it, on coarse settings and with no symmetry imposed. The r²SCAN structure and order were then found again, starting from that search's orbitals, which may have less symmetry than the structure that is given. A lower state may still exist, as in a larger cell. Each search of the orbitals was also tried with a negligible U, of 10⁻⁶ eV, which can change where it ends. The crystal isn't compared with competing phases, since their orbitals weren't searched in that way. The ground state wasn't run with spin–orbit coupling, since such a run can't be started from chosen orbitals here."]}, "run_times": {"relaxation_and_ground_state": ["r²SCAN single point, 10 runs (spin-polarised): from 8 s (10 atoms, 4×4×4 k-mesh) to 1.8 min (20 atoms, 64 k-points) on 4 vCPUs (Intel Xeon), summing to 5.4 min.", "r²SCAN single point, 3 runs (spin-polarised): from 51 s (20 atoms, 392 k-points) to 3.7 min (40 atoms, 256 k-points) on 16 vCPUs (Intel Xeon), summing to 5.5 min.", "r²SCAN single point, 12 runs (spin-polarised): from 10 s (10 atoms, 128 k-points, light settings) to 2.4 min (10 atoms, 5×5×5 k-mesh) on 8 vCPUs (Intel Xeon), summing to 7.8 min.", "r²SCAN relaxation, 5 runs (spin-polarised): from 31 s (10 atoms, 7×7×7 k-mesh, 6 steps) to 11 min (40 atoms, 128 k-points, 4 steps) on 16 vCPUs (Intel Xeon), summing to 24 min.", "r²SCAN relaxation, 2 runs (10 atoms, spin-polarised): 25 s (7×7×7 k-mesh, 2 steps) and 28 s (5×5×5 k-mesh, 6 steps) on 8 vCPUs (Intel Xeon).", "r²SCAN relaxation (10 atoms, 8×8×8 k-mesh, spin-polarised, 2 steps): 1.8 min on 4 vCPUs (Intel Xeon).", "r²SCAN search for the lowest filling of the orbitals, 2 runs (10 atoms, 16 k-points, spin-polarised, light settings): 66 to 86 s each on 8 vCPUs (Intel Xeon).", "r²SCAN search for the lowest filling of the orbitals, 4 runs (spin-polarised, light settings): from 23 s (10 atoms, 16 k-points) to 2.9 min (20 atoms, 15 k-points) on 4 vCPUs (Intel Xeon), summing to 6.0 min.", "r²SCAN single point with band energies, 3 runs (10 atoms, 8×8×8 k-mesh, spin-polarised): from 80 s (bands at 95 k-points) to 1.9 min (bands at 37 k-points) on 4 vCPUs (Intel Xeon), summing to 5.1 min.", "Together these used 11 vCPU-hours."]}}